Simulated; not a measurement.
{"formula": "Ga3AlP4", "space_group": "I-42m", "property": "core-level shift in X-ray photoemission", "of": {"line": "Al 2p", "reference": "aluminium, in space group 225"}, "method": {"name": "r²SCAN without spin–orbit coupling, with a core electron taken out of one atom in a supercell of 64 atoms, and the valence electrons relaxed (ΔSCF). Our own script subtracts the reference crystal's result", "program": "VASP 6.6.1, with our DFT code and pydefect 0.10.1 for a charged supercell's images", "known_error": "In our tests on 31 lines of mostly covalent crystals with a gap and no oxygen or halogen, it missed the measured shifts by 0.3 eV on average, usually too high, and by about 0.9 in diamond, AlN and ZnS, while in ionic oxides most shifts were about 1 eV too high."}, "notes": ["The hole leaves the supercell charged. The screening part includes a correction of +0.21 eV for its periodic images, with the electrons' permittivity of 8.8 that our DFT code gives in r²SCAN.", "Counted from the valence band's top, as the known error's measurements of such crystals are too, a shift tells as much of that top as of the atom's charge. Counted from the Fermi level, as most spectra are, the line would lie higher by up to that top's real distance from the conduction band. The top is r²SCAN's, whose error differs between kinds of state, so a small shift between two crystals with unlike tops may be the functional's.", "A positive shift is a higher binding energy than the reference's. The initial-state part is from the level's depth in the ground state, and the screening part is positive where the hole is screened less well than in the reference. Satellites, vibrations and surfaces are left out.", "The level's depth is from the crystal's own cell, and the screening part from two runs of the supercell with the same settings, with the hole and without. There the hole's atom is a species of its own, and the others may have softer PAW files.", "The reference was calculated at its measured structure.", "The remaining notes are on the crystal's structure and ground state.", "The gap in r²SCAN is typically 20 to 30% too narrow, by our tests."], "values": {"binding_energy_from_the_valence_band_top_eV": 72.55, "binding_energy_shift_eV": -0.15, "initial_state_part_eV": -0.91, "screening_part_eV": 0.77, "counted_from": "the valence band's top", "reference_counted_from": "the Fermi level"}, "structure": {"cell": {"a": 5.459, "c": 10.918}, "sites": [["Ga", "2a", 0, 0, 0], ["Ga", "4d", 0, 0.5, 0.25], ["Al", "2b", 0, 0, 0.5], ["P", "8i", 0.2503, 0.2503, 0.375]], "relaxed_in": "r²SCAN", "starting_structure": "a calculated one from the Alexandria database"}, "ground_state": {"method": "r²SCAN", "program": "our DFT code", "energy_above_hull_meV_per_atom": 3, "magnetic_order": "none"}, "run_times": {"this_property": ["Our DFT code, r²SCAN DFPT permittivity and Born charges with their ground state (8 atoms, 147 k-points, 147-point k-mesh for the density and further k-points of its own for the field's response): 8 s on 16 vCPUs (AMD EPYC).", "pydefect, image-charge correction: 1 s on 4 vCPUs (Intel Xeon).", "Its runs, timed or not, include those on its reference."]}}